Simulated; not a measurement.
{"property": "capture of carriers at a defect's level", "host": "Hf₀.₅Zr₀.₅O₂ in hafnia's polar orthorhombic form, with Hf and Zr in alternate (001) planes", "formula": "HfZrO4", "space_group": "Pc", "defect": "Ga on a site of Hf next to W on a site of Hf", "symbol": "Ga_Hf–W_Hf", "level": "(-2/-3)", "series": ["Capture at the levels of Ga_Hf–W_Hf in Hf₀.₅Zr₀.₅O₂ in hafnia's polar orthorhombic form, with Hf and Zr in alternate (001) planes", "Capture at the (-2/-3) level of Ga_Hf in Hf₀.₅Zr₀.₅O₂ in hafnia's polar orthorhombic form, with Hf and Zr in alternate (001) planes, alone and with a neighbouring defect", "Capture at the (-2/-3) level of W_Hf in Hf₀.₅Zr₀.₅O₂ in hafnia's polar orthorhombic form, with Hf and Zr in alternate (001) planes, alone and with a neighbouring defect"], "method": "Every value is calculated by DFT, and not measured, in our plane-wave PAW DFT code. Each is under its method's name: the screened hybrid HSE06; DD-r²SCAN, which is r²SCAN with a share of 1/ε∞ = 0.205 of unscreened exact exchange; the middle-range hybrid HISS; or plain r²SCAN, whose gap is too narrow. The cell has 144 sites, on r²SCAN's lattice, with one mean-value k-point and smooth cutoffs centred on 510 eV (HSE06 and HISS) and 540 eV (DD-r²SCAN and r²SCAN). Each charge's start came from a search of many sites, shapes and spins in r²SCAN and HSE06, on an earlier build. HSE06 relaxed those starts. To find two states that a downhill path joins, one charge's structure is then given the other charge and relaxed. Each method relaxed both states at those spins, and followed each along the line through the minima, with closed shells kept unpolarised. Lower electronic states were searched for at both minima's structures, and not at the other points. The points take a looser SCF tolerance than the default, which moved a test's energy by under 0.2 meV. Where the carrier leaves its orbital on the defect, the difference of the two curves is extended as a straight line. Levels have Kumagai and Oba's correction (Phys. Rev. B 89, 195205), and count from that method's own band edges. The ions beyond the cell are added, as a second vibration that a point charge displaces, to the relaxation energies, Huang–Rhys factors, light, barriers and cross-sections. Cross-sections follow Alkauskas, Yan and Van de Walle (Phys. Rev. B 90, 075202), on each method's anharmonic curves. All take HSE06's electron–phonon coupling with the bands within 26 meV of the edge, uncorrected for the cell's charge, and a point charge's Sommerfeld factor at HSE06's harmonic mean mass. That analysis is by our own code. There is no spin–orbit coupling, dispersion term, vibrational entropy or narrowing of the gap by vibrations.", "lab_check": {"result": "This kind missed most of the marks that were set before it was compared with measurements. Only its levels passed. The figures are HSE06's, mostly for Si, Ge and GaN, and no gate oxide or silicon nitride was checked.", "levels": "Passed in HSE06 and DD-r²SCAN, and missed in the other two. 55 of 57 were found, and missed by 0.13 eV on average (10% of the gap), and by up to 0.67. DD-r²SCAN's missed by 0.13, HISS's by 0.18 and r²SCAN's by 0.28. Differences within a host missed by 0.14 eV, which is 90% of their mean size, though those over 0.2 eV had the right sign in 93% of pairs. The only three in oxides (Ga₂O₃ and ZnO) were all about 0.4 eV too shallow (34 to 71% of their depth). HSE06's gaps of GaN and AlN are 8% too narrow, and the other hybrids' 5 to 16% too wide. Oxides' gaps may be further off.", "relaxation_energies": "Missed. 20 were too large by 0.17 eV on average (53% of the measured mean), as an offset and not a factor, and the other hybrids' were larger still. In GaN about 0.07 eV of that comes from how the measured ones are defined. Changes within a host were good to 28%, and those over 0.1 eV had the right sign in 96% of pairs. Ten phonon energies were 37% too low, largely as they leave out the ions beyond the cell.", "light": "Missed. All 16 energies were too low, by 0.45 eV on average (17%; DD-r²SCAN's missed by 12% and HISS's by 11%) and by up to 1.3 in ZnO, though changes over 0.2 eV within a host all had the right sign. Ten widths in GaN were within 11% on average, but their order was unreliable.", "cross_sections": "Missed badly. 30 of 44 got a value. The 16 that release under three times their relaxation energy were off by a median factor of 10, and by up to 10⁵. The other 14 were off by a median factor of about 6,000, and by up to 10¹⁰ or more, nearly all too low, as were all 7 at attractive centres.", "barriers": "Missed. The cross-sections' own had a value for only 11, which missed by 0.02 eV on average, or as much as their size. Of the 16 classical barriers on the curves, 8 were under 0.1 eV, and the rest were 0.12 to 2.3 eV. So a high barrier or a small cross-section here doesn't show that the real capture is slow."}, "known_error": "A random sample, of 69 levels of 25 defects, was repeated in HSE06 in a cell about twice as large, at one k-point. In gaps over 2 eV the levels moved by 0.3% of the gap on average, the relaxation energies by 1.5% of their mean and the barriers by 5% of theirs. In narrower gaps those were 1.3%, 7% and 27%, the last mostly in a few cases. Cross-sections typically moved under twofold, but at worst by over 10⁵ (in Ge). By the later, fuller set of those repeats, about one in nine distances between the minima, and one in seven Huang–Rhys factors, moved by 10% or more. Searching 26 crossings in all coordinates changed their barriers by about 20% of their mean, and lowered 5 by over 0.1 eV. In a small cell, VASP's HSE06 repeated 172 sums of the two relaxation energies to 0.3% of their mean in the wider gaps, and to 0.5% in the narrower. In one more it ended in another electronic state, and was 55% higher. A barrier that rests on an extended curve is rough. Searching 61 defects again, with three times the random moves, found a lower state at 7 of their 183 stable charges (4%).", "definitions": "Q is the mass-weighted distance along the straight line from the higher charge's minimum (x = 0) to the lower's (x = 1). A charge's relaxation energy is its energy at the other's structure above its own minimum. Its phonon energy is from the cell's curvature along Q about that minimum, and its Huang–Rhys factor counts the phonons in its relaxation. A barrier on the curves is the least classical energy at which the two states meet, with the carrier at its band's edge. Tunnelling or a crossing off the line can make a real activation energy far lower, and a repulsive centre's field adds to it. Marcus's is (released − λ)²/4λ, for the mean relaxation energy λ, where the two are within twofold. A capture is inverted if it releases more than the final charge's relaxation energy. Light's energies are vertical ones, between the level and that band's edge. They're given where they lie in the gap and both charges keep the carrier on the defect, and don't show that it glows. A width is at half height, for a Gaussian. It takes one vibration along the line for all those in the cell, and so is narrower than they would give wherever soft and stiff ones both take part. A cross-section is for direct capture by many phonons alone, into one final structure, and is the coefficient over √(3kT/m), with the density-of-states mass. It leaves out capture through excited or hydrogen-like states, other vibrations, Auger capture and light, so a real one can be far larger. The carrier is taken to be in its band, though many oxides trap holes by themselves. A host's atom between the sites, with an empty site beside it, has sometimes just swung aside by about 1 Å, with its bonds whole. A small v is a vacancy.", "notes_with_values_in_HSE06_unless_they_name_another_method": ["In this host HSE06 traps a hole with no defect, about 0.35 eV from its band's edge. So a defect binds one only by as much as its level is deeper than that.", "Some of these results are doubtful; see the notes after them."], "band_gap_eV": {"HSE06": 5.62, "DD-r²SCAN": 6.33, "HISS": 6.49, "r²SCAN": 4.47}, "level_above_valence_band_eV": {"HSE06": 5.21, "DD-r²SCAN": 5.66, "HISS": 6.06, "r²SCAN": 4.31}, "distance_between_the_minima_u½Å": {"HSE06": 3.32, "DD-r²SCAN": 3.39, "HISS": 3.39, "r²SCAN": 3.23}, "longest_move_of_an_atom_Å": {"HSE06": 0.19, "DD-r²SCAN": 0.2, "HISS": 0.2, "r²SCAN": 0.17}, "part_of_each_relaxation_energy_from_ions_beyond_the_cell_eV": 0.29, "states": [{"charge": -2, "net_spin_μB": 3, "structure_in_HSE06": "One Ga lies on a 7-fold site of Hf, with 6 O at 1.93 to 2.18 Å. One W lies 0.36 Å from a 7-fold site of Hf, with 6 O at 2.05 to 2.20 Å. Those two atoms are 3.52 Å apart.", "relaxation_energy_eV": {"HSE06": 1.08, "DD-r²SCAN": 1.13, "HISS": 1.19, "r²SCAN": 0.97}, "phonon_energy_meV": {"HSE06": 24, "DD-r²SCAN": 24, "HISS": 25, "r²SCAN": 23}, "Huang_Rhys_factor": {"HSE06": 37.0, "DD-r²SCAN": 38.0, "HISS": 39.0, "r²SCAN": 34.0}}, {"charge": -3, "net_spin_μB": 2, "structure_in_HSE06": "One Ga lies on a 7-fold site of Hf, with 6 O at 1.92 to 2.22 Å. One W lies 0.51 Å from a 7-fold site of Hf, with 6 O at 2.06 to 2.29 Å and 1 Zr at 2.86 Å. Those two atoms are 3.43 Å apart.", "relaxation_is_a_rough_one_from_an_extended_curve_in": "HSE06, DD-r²SCAN, HISS and r²SCAN", "relaxation_energy_eV": {"HSE06": 0.96, "DD-r²SCAN": 1.01, "HISS": 1.04, "r²SCAN": 0.8}, "phonon_energy_meV": {"HSE06": 26, "DD-r²SCAN": 26, "HISS": 27, "r²SCAN": 24}, "Huang_Rhys_factor": {"HSE06": 30.0, "DD-r²SCAN": 31.0, "HISS": 32.0, "r²SCAN": 25.0}}], "electron_capture": {"reaction": "Ga_Hf–W_Hf(-2) + e⁻ → Ga_Hf–W_Hf(-3)", "centre": "repulsive", "energy_released_eV": {"HSE06": 0.41, "DD-r²SCAN": 0.67, "HISS": 0.43, "r²SCAN": 0.16}, "barrier_rests_on_an_extended_curve_in": "DD-r²SCAN", "barrier_on_the_curves_eV": {"HSE06": 0.09, "DD-r²SCAN": 0.03}, "Marcus's_barrier_eV": {"HSE06": 0.09, "DD-r²SCAN": 0.04, "HISS": 0.1, "r²SCAN": 0.15}, "absorbed_light_that_frees_the_carrier_eV": {"HSE06": 1.49, "DD-r²SCAN": 1.8, "HISS": 1.62, "r²SCAN": 1.14}, "direct_multiphonon_cross_section_at_300_K_cm²": {"HSE06": 3e-19, "DD-r²SCAN": 2.9e-18, "HISS": 1.9e-19, "r²SCAN": 2.4e-20}, "its_range_among_the_hybrids_in_decades": 1.2, "in_HSE06": {"coupling_eV_per_u½Å": 0.027, "coupling_taken_at": "Ga_Hf–W_Hf(-3)", "Sommerfeld_factor_at_300_K": 0.0004, "coefficient_at_300_K_cm³_per_s": 2.6e-12, "cross_section_cm²": {"150 K": 8.1e-21, "450 K": 1.6e-18}, "its_activation_energy_near_300_K_eV": 0.12}}, "hole_capture": {"reaction": "Ga_Hf–W_Hf(-3) + h⁺ → Ga_Hf–W_Hf(-2)", "centre": "attractive", "energy_released_eV": {"HSE06": 5.21, "DD-r²SCAN": 5.66, "HISS": 6.06, "r²SCAN": 4.31}, "barrier_on_the_curves_eV": {"HSE06": "over 2.5", "DD-r²SCAN": "over 2.5", "HISS": "over 2.5", "r²SCAN": "over 2.5"}, "Marcus's_barrier_eV": {"HSE06": "over 2.5", "DD-r²SCAN": "over 2.5", "HISS": "over 2.5", "r²SCAN": "over 2.5"}, "emitted_light_eV": {"HSE06": 4.13, "DD-r²SCAN": 4.53, "HISS": 4.87, "r²SCAN": 3.33}, "its_width_at_0_K_eV": {"HSE06": 0.49, "DD-r²SCAN": 0.5, "HISS": 0.51, "r²SCAN": 0.48}, "doubts_on_the_cross_section": "In HSE06 the capture releases over three times its relaxation energy, where one vibration gives far too little, and other routes usually take over. The coupling along the line is very weak, as it is where symmetry forbids it, so other vibrations, or a band just past the edge, may carry the capture. An attractive centre often captures much faster through its hydrogen-like states.", "direct_multiphonon_cross_section_at_300_K_cm²": {"HSE06": "under 1e-24", "DD-r²SCAN": "under 1e-24", "HISS": "under 1e-24", "r²SCAN": "under 1e-24"}, "in_HSE06": {"coupling_eV_per_u½Å": 0.0035, "coupling_taken_at": "Ga_Hf–W_Hf(-3)", "Sommerfeld_factor_at_300_K": 27.0}}, "agreement_between_methods": {"the_level_lies": {"in the gap's upper half": "HSE06, DD-r²SCAN, HISS and r²SCAN"}, "the_lower_barrier_on_the_curves_is": {"the electron's": "HSE06, DD-r²SCAN, HISS and r²SCAN"}, "the_electron's_capture_is": {"not inverted": "HSE06, DD-r²SCAN, HISS and r²SCAN"}, "the_hole's_capture_is": {"inverted": "HSE06, DD-r²SCAN, HISS and r²SCAN"}, "range_of_λ_among_the_hybrids_as_percent_of_its_mean": 9}, "atoms_in_HSE06": {"orbital_that_takes_the_carrier": "By Löwdin's projections at x = 0.5 and one k-point, which can make like atoms differ, it has 38% on W1 (mostly d) and 32% on Zr1 (mostly d), and 5% on the half of the atoms that is furthest from the defect.", "bonds_and_near_distances_that_change_most_Å_from_-2_to_-3": ["Zr1–W1 3.146 → 2.862", "Zr5–O1 3.071 → 2.873", "Zr3–O8 2.226 → 2.116", "O13–Zr1 2.102 → 2.210", "O7–W1 2.120 → 2.212", "O11–W1 2.200 → 2.291"], "columns": "atom | place at x = 0, in Å from the defect's middle | move to x = 1, in Å | moments at x = 0 and 1, in μB | Bader charges likewise", "nearest_atoms": ["Ga1 | 1.25 -1.24 -0.04 | -0.01 0.01 -0.01 | 0.01 0.01 | 2.03 2.03", "W1 | -1.25 1.24 0.04 | 0.16 0.03 0.06 | 2.23 1.66 | 2.06 1.74", "O1 | 0.26 0.15 -0.93 | -0.03 -0.09 -0.11 | 0.08 0.05 | -1.33 -1.33", "O2 | 1.65 -0.32 1.66 | 0.01 -0.04 0.00 | 0.01 0.00 | -1.36 -1.37", "O3 | -0.20 -2.28 0.98 | -0.01 0.00 0.00 | 0.00 0.00 | -1.37 -1.37", "O4 | -1.03 0.39 1.89 | -0.09 0.02 0.08 | 0.08 0.06 | -1.33 -1.32", "O5 | 2.88 -0.29 -0.88 | 0.01 -0.01 0.00 | 0.00 0.00 | -1.36 -1.36", "O6 | 2.07 -2.60 -1.38 | 0.01 0.00 0.00 | 0.00 0.00 | -1.38 -1.38", "O7 | -2.40 -0.30 -0.86 | 0.04 -0.01 0.07 | 0.07 0.04 | -1.36 -1.35", "O8 | -0.24 2.74 1.15 | -0.08 0.17 0.02 | 0.06 0.03 | -1.37 -1.36", "O9 | 2.41 -2.68 1.12 | 0.00 -0.03 0.00 | 0.00 0.00 | -1.37 -1.37", "O10 | -0.47 2.68 -1.41 | 0.02 -0.01 -0.01 | 0.06 0.07 | -1.39 -1.40", "O11 | -2.86 2.34 1.05 | -0.01 0.00 0.01 | 0.04 0.02 | -1.36 -1.36", "O12 | -0.65 -2.52 -1.58 | -0.01 -0.03 -0.01 | 0.00 0.00 | -1.34 -1.33", "Zr1 | 0.81 1.34 2.42 | -0.09 0.00 -0.10 | 0.08 -0.10 | 2.69 2.46", "Zr2 | 3.43 -1.31 2.37 | -0.02 0.01 -0.01 | 0.00 0.00 | 2.73 2.72", "Zr3 | -1.85 3.70 2.35 | -0.03 0.01 0.01 | 0.02 0.01 | 2.73 2.72", "Zr4 | -1.86 -1.35 2.39 | -0.02 -0.01 0.02 | 0.05 0.03 | 2.71 2.70", "Zr5 | -1.85 -1.27 -2.64 | 0.02 0.05 0.07 | 0.03 0.01 | 2.72 2.71", "O13 | 2.15 2.38 3.66 | 0.01 0.00 -0.03 | 0.00 0.00 | -1.39 -1.40"]}, "curves_in_HSE06": {"columns": "x | Q in u½Å | the cell's energy in eV above its own minimum, of Ga_Hf–W_Hf(-2) | of Ga_Hf–W_Hf(-3). Brackets mark a point that the curve leaves out, as one charge's electrons are changing their state there or before it, and a dash one that wasn't obtained.", "points": ["-1.75 | -5.82 | 2.608 | –", "-1.31 | -4.36 | 1.415 | –", "-0.88 | -2.92 | 0.614 | –", "-0.43 | -1.42 | 0.141 | (0.819)", "0.00 | 0.00 | 0.000 | (0.614)", "0.25 | 0.83 | 0.048 | 0.397", "0.50 | 1.66 | 0.192 | 0.192", "0.75 | 2.49 | 0.439 | 0.051", "1.00 | 3.32 | 0.796 | 0.000", "1.42 | 4.71 | 1.663 | 0.167", "1.78 | 5.92 | 2.713 | 0.624", "2.14 | 7.12 | 4.061 | 1.423", "2.51 | 8.33 | 5.745 | 2.625"]}, "host_crystal": {"primitive_cell_Å": ["0.0000 5.0511 0.0000", "-0.0077 0.0000 5.0781", "5.2654 0.0000 -0.0080"], "supercell_matrix": [[-2, 1, -1], [1, -2, -1], [-1, -2, 1]], "nearest_image_Å": 12.5, "means_over_directions_in_r²SCAN": {"optical_permittivity": 4.88, "static_permittivity": 23.6, "mean_longitudinal_optical_phonon_meV": 83}, "masses_of_one_band_and_valley_in_HSE06": {"electron": {"density_of_states": 1.8, "harmonic_mean": 1.8}, "hole": {"density_of_states": 2.5, "harmonic_mean": 1.7}}}, "notes_on_the_results": {"notes_with_values_in_HSE06_unless_they_name_another_method": ["Ga_Hf–W_Hf(-3) is never the lowest charge (a negative U), by at least 0.05 eV: -2 and -4 are equal at 5.15 eV from the valence band's edge.", "In the search for starts this pair at -3 lay above its separated parts at every Fermi level, so there it isn't bound, and would last only while they can't move.", "When the lowest Ga_Hf–W_Hf(-3) was given a hole, it relaxed to a state 0.08 eV above the lowest Ga_Hf–W_Hf(-2)."]}, "run_times": ["HSE06 relaxation and search for lower electronic states in our DFT code, 4 runs (144 atoms): 37 to 50 s each on one H100.", "HSE06 in our DFT code: both charges' relaxations, the points of both curves, and the searches for lower electronic states (144 atoms): 295 s on one H100.", "HSE06 relaxation of the perfect supercell, and band edges in the primitive cell, in our DFT code (144 atoms): 24 s on one H200.", "HSE06 electron–phonon couplings with the band edges in our DFT code (144 atoms): 216 s on one H100.", "DD-r²SCAN in our DFT code: both charges' relaxations, the points of both curves, and the searches for lower electronic states (144 atoms): 394 s on one H100.", "DD-r²SCAN relaxation of the perfect supercell, and band edges in the primitive cell, in our DFT code (144 atoms): 24 s on one H200.", "HISS in our DFT code: both charges' relaxations, the points of both curves, and the searches for lower electronic states (144 atoms): 388 s on one H100.", "HISS relaxation of the perfect supercell, and band edges in the primitive cell, in our DFT code (144 atoms): 34 s on one H200.", "r²SCAN in our DFT code: both charges' relaxations, the points of both curves, and the searches for lower electronic states (144 atoms): 1,188 s on 32 vCPUs (Intel Xeon 6975P-C).", "r²SCAN relaxation of the perfect supercell, and band edges in the primitive cell, in our DFT code (144 atoms): 17 s on 32 vCPUs (AMD EPYC)."]}